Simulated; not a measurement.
{"property": "capture of carriers at a defect's level", "host": "monoclinic ZrO₂", "formula": "ZrO2", "space_group": "P2_1/c", "defect": "F on a site of O", "symbol": "F_O", "level": "(+1/0)", "lies_on": "site 2 of O's 2 kinds (3 Zr at a mean 2.09 Å in the crystal)", "series": ["Capture at the levels of F_O in monoclinic ZrO₂", "Capture at the (+1/0) level of F_O in monoclinic ZrO₂, alone and with a neighbouring defect", "Capture at the (+1/0) level of defects on a site of O in monoclinic ZrO₂", "Capture at the (+1/0) level of F on an anion's site, in several hosts"], "method": "Every value is calculated by DFT, and not measured, in our plane-wave PAW DFT code. Each is under its method's name: the screened hybrid HSE06; DD-r²SCAN, which is r²SCAN with a share of 1/ε∞ = 0.206 of unscreened exact exchange; the middle-range hybrid HISS; or plain r²SCAN, whose gap is too narrow. The cell has 144 sites, on r²SCAN's lattice, with one mean-value k-point and smooth cutoffs centred on 510 eV (HSE06 and HISS) and 570 eV (DD-r²SCAN and r²SCAN). Each charge's start came from a search of many sites, shapes and spins in r²SCAN and HSE06, on an earlier build. HSE06 relaxed those starts. To find two states that a downhill path joins, one charge's structure is then given the other charge and relaxed. Each method relaxed both states at those spins, and followed each along the line through the minima, with closed shells kept unpolarised. Lower electronic states were searched for at both minima's structures, and not at the other points. The points take a looser SCF tolerance than the default, which moved a test's energy by under 0.2 meV. Where the carrier leaves its orbital on the defect, the difference of the two curves is extended as a straight line. Levels have Kumagai and Oba's correction (Phys. Rev. B 89, 195205), and count from that method's own band edges. The ions beyond the cell are added, as a second vibration that a point charge displaces, to the relaxation energies, Huang–Rhys factors, light, barriers and cross-sections. Cross-sections follow Alkauskas, Yan and Van de Walle (Phys. Rev. B 90, 075202), on each method's anharmonic curves. All take HSE06's electron–phonon coupling with the bands within 26 meV of the edge, uncorrected for the cell's charge, and a point charge's Sommerfeld factor at HSE06's harmonic mean mass. That analysis is by our own code. There is no spin–orbit coupling, dispersion term, vibrational entropy or narrowing of the gap by vibrations.", "lab_check": {"result": "This kind missed most of the marks that were set before it was compared with measurements. Only its levels passed. The figures are HSE06's, mostly for Si, Ge and GaN, and no gate oxide or silicon nitride was checked.", "levels": "Passed in HSE06 and DD-r²SCAN, and missed in the other two. 55 of 57 were found, and missed by 0.13 eV on average (10% of the gap), and by up to 0.67. DD-r²SCAN's missed by 0.13, HISS's by 0.18 and r²SCAN's by 0.28. Differences within a host missed by 0.14 eV, which is 90% of their mean size, though those over 0.2 eV had the right sign in 93% of pairs. The only three in oxides (Ga₂O₃ and ZnO) were all about 0.4 eV too shallow (34 to 71% of their depth). HSE06's gaps of GaN and AlN are 8% too narrow, and the other hybrids' 5 to 16% too wide. Oxides' gaps may be further off.", "relaxation_energies": "Missed. 20 were too large by 0.17 eV on average (53% of the measured mean), as an offset and not a factor, and the other hybrids' were larger still. In GaN about 0.07 eV of that comes from how the measured ones are defined. Changes within a host were good to 28%, and those over 0.1 eV had the right sign in 96% of pairs. Ten phonon energies were 37% too low, largely as they leave out the ions beyond the cell.", "light": "Missed. All 16 energies were too low, by 0.45 eV on average (17%; DD-r²SCAN's missed by 12% and HISS's by 11%) and by up to 1.3 in ZnO, though changes over 0.2 eV within a host all had the right sign. Ten widths in GaN were within 11% on average, but their order was unreliable.", "cross_sections": "Missed badly. 30 of 44 got a value. The 16 that release under three times their relaxation energy were off by a median factor of 10, and by up to 10⁵. The other 14 were off by a median factor of about 6,000, and by up to 10¹⁰ or more, nearly all too low, as were all 7 at attractive centres.", "barriers": "Missed. The cross-sections' own had a value for only 11, which missed by 0.02 eV on average, or as much as their size. Of the 16 classical barriers on the curves, 8 were under 0.1 eV, and the rest were 0.12 to 2.3 eV. So a high barrier or a small cross-section here doesn't show that the real capture is slow."}, "known_error": "A random sample, of 69 levels of 25 defects, was repeated in HSE06 in a cell about twice as large, at one k-point. In gaps over 2 eV the levels moved by 0.3% of the gap on average, the relaxation energies by 1.5% of their mean and the barriers by 5% of theirs. In narrower gaps those were 1.3%, 7% and 27%, the last mostly in a few cases. Cross-sections typically moved under twofold, but at worst by over 10⁵ (in Ge). By the later, fuller set of those repeats, about one in nine distances between the minima, and one in seven Huang–Rhys factors, moved by 10% or more. Searching 26 crossings in all coordinates changed their barriers by about 20% of their mean, and lowered 5 by over 0.1 eV. In a small cell, VASP's HSE06 repeated 172 sums of the two relaxation energies to 0.3% of their mean in the wider gaps, and to 0.5% in the narrower. In one more it ended in another electronic state, and was 55% higher. A barrier that rests on an extended curve is rough. Searching 61 defects again, with three times the random moves, found a lower state at 7 of their 183 stable charges (4%).", "definitions": "Q is the mass-weighted distance along the straight line from the higher charge's minimum (x = 0) to the lower's (x = 1). A charge's relaxation energy is its energy at the other's structure above its own minimum. Its phonon energy is from the cell's curvature along Q about that minimum, and its Huang–Rhys factor counts the phonons in its relaxation. A barrier on the curves is the least classical energy at which the two states meet, with the carrier at its band's edge. Tunnelling or a crossing off the line can make a real activation energy far lower, and a repulsive centre's field adds to it. Marcus's is (released − λ)²/4λ, for the mean relaxation energy λ, where the two are within twofold. A capture is inverted if it releases more than the final charge's relaxation energy. Light's energies are vertical ones, between the level and that band's edge. They're given where they lie in the gap and both charges keep the carrier on the defect, and don't show that it glows. A width is at half height, for a Gaussian. It takes one vibration along the line for all those in the cell, and so is narrower than they would give wherever soft and stiff ones both take part. A cross-section is for direct capture by many phonons alone, into one final structure, and is the coefficient over √(3kT/m), with the density-of-states mass. It leaves out capture through excited or hydrogen-like states, other vibrations, Auger capture and light, so a real one can be far larger. The carrier is taken to be in its band, though many oxides trap holes by themselves. A host's atom between the sites, with an empty site beside it, has sometimes just swung aside by about 1 Å, with its bonds whole. A small v is a vacancy.", "notes_with_values_in_HSE06_unless_they_name_another_method": ["In this host HSE06 traps a hole with no defect, about 0.18 eV from its band's edge. So a defect binds one only by as much as its level is deeper than that."], "band_gap_eV": {"HSE06": 5.29, "DD-r²SCAN": 6.01, "HISS": 6.14, "r²SCAN": 4.15}, "level_above_valence_band_eV": {"HSE06": 5.11, "DD-r²SCAN": 5.53, "HISS": 5.84}, "distance_between_the_minima_u½Å": {"HSE06": 1.58, "DD-r²SCAN": 1.68, "HISS": 1.64}, "longest_move_of_an_atom_Å": {"HSE06": 0.18, "DD-r²SCAN": 0.19, "HISS": 0.19}, "part_of_each_relaxation_energy_from_ions_beyond_the_cell_eV": 0.27, "states": [{"charge": 1, "net_spin_μB": 0, "structure_in_HSE06": "One F lies on a 3-fold site of O, with 3 Zr at 2.17 to 2.30 Å and 6 O at 2.49 to 2.81 Å.", "relaxation_energy_eV": {"HSE06": 0.84, "DD-r²SCAN": 0.93, "HISS": 0.98}, "phonon_energy_meV": {"HSE06": 43, "DD-r²SCAN": 44, "HISS": 47}, "Huang_Rhys_factor": {"HSE06": 16.0, "DD-r²SCAN": 18.0, "HISS": 18.0}}, {"charge": 0, "net_spin_μB": 1, "structure_in_HSE06": "One F lies on a 3-fold site of O, with 3 Zr at 2.19 to 2.28 Å and 6 O at 2.49 to 2.81 Å.", "relaxation_is_a_rough_one_from_an_extended_curve_in": "HSE06, DD-r²SCAN and HISS", "relaxation_energy_eV": {"HSE06": 0.58, "DD-r²SCAN": 0.68, "HISS": 0.78}, "phonon_energy_meV": {"HSE06": 37, "DD-r²SCAN": 39, "HISS": 43}, "Huang_Rhys_factor": {"HSE06": 12.0, "DD-r²SCAN": 14.0, "HISS": 15.0}}], "electron_capture": {"reaction": "F_O(+1) + e⁻ → F_O(0)", "centre": "attractive", "energy_released_eV": {"HSE06": 0.18, "DD-r²SCAN": 0.48, "HISS": 0.3}, "barrier_rests_on_an_extended_curve_in": "HSE06, DD-r²SCAN and HISS", "barrier_on_the_curves_eV": {"HSE06": 0.07, "DD-r²SCAN": 0.02, "HISS": 0.08}, "Marcus's_barrier_eV": {"HSE06": 0.1, "DD-r²SCAN": 0.03, "HISS": 0.1}, "absorbed_light_that_frees_the_carrier_eV": {"HSE06": 1.03, "DD-r²SCAN": 1.41, "HISS": 1.28}, "doubts_on_the_cross_section": "A value over 1.4e-14 cm² passes what s-wave scattering allows at 300 K, so it only shows that the capture is very fast.", "direct_multiphonon_cross_section_at_300_K_cm²": {"HSE06": 1.5e-13, "DD-r²SCAN": 1.2e-12, "HISS": 1e-13}, "its_range_among_the_hybrids_in_decades": 1.1, "in_HSE06": {"coupling_eV_per_u½Å": 0.13, "coupling_taken_at": "F_O(0)", "Sommerfeld_factor_at_300_K": 9.7, "coefficient_at_300_K_cm³_per_s": 9.9e-07, "cross_section_cm²": {"150 K": 2e-13, "450 K": 1.4e-13}, "its_activation_energy_near_300_K_eV": 0.0}}, "hole_capture": {"reaction": "F_O(0) + h⁺ → F_O(+1)", "centre": "neutral", "energy_released_eV": {"HSE06": 5.11, "DD-r²SCAN": 5.53, "HISS": 5.84}, "barrier_on_the_curves_eV": {"HSE06": "over 2.5", "DD-r²SCAN": "over 2.5", "HISS": "over 2.5"}, "Marcus's_barrier_eV": {"HSE06": "over 2.5", "DD-r²SCAN": "over 2.5", "HISS": "over 2.5"}, "emitted_light_eV": {"HSE06": 4.26, "DD-r²SCAN": 4.6, "HISS": 4.86}, "its_width_at_0_K_eV": {"HSE06": 0.55, "DD-r²SCAN": 0.57, "HISS": 0.58}, "doubts_on_the_cross_section": "In HSE06 the capture releases over three times its relaxation energy, where one vibration gives far too little, and other routes usually take over.", "direct_multiphonon_cross_section_at_300_K_cm²": {"HSE06": "under 1e-24", "DD-r²SCAN": "under 1e-24", "HISS": "under 1e-24"}, "in_HSE06": {"coupling_eV_per_u½Å": 0.0081, "coupling_taken_at": "F_O(0)", "Sommerfeld_factor_at_300_K": 1.0}}, "agreement_between_methods": {"the_level_lies": {"in the gap's upper half": "HSE06, DD-r²SCAN and HISS"}, "the_lower_barrier_on_the_curves_is": {"the electron's": "HSE06, DD-r²SCAN and HISS"}, "the_electron's_capture_is": {"not inverted": "HSE06, DD-r²SCAN and HISS"}, "the_hole's_capture_is": {"inverted": "HSE06, DD-r²SCAN and HISS"}, "range_of_λ_among_the_hybrids_as_percent_of_its_mean": 21}, "atoms_in_HSE06": {"orbital_that_takes_the_carrier": "By Löwdin's projections at x = 0.5 and one k-point, which can make like atoms differ, it has 27% on Zr1 (mostly d), 13% on Zr7 (mostly d), 7% on Zr5 (mostly d) and 5% on Zr4 (mostly d), and 17% on the half of the atoms that is furthest from the defect.", "bonds_and_near_distances_that_change_most_Å_from_+1_to_0": ["Zr6–O8 2.307 → 2.157", "Zr1–Zr7 3.38 → 3.25", "O7–Zr1 2.133 → 2.210", "Zr1–O8 2.070 → 2.139", "Zr4–O6 2.086 → 2.033", "Zr7–O9 2.029 → 2.080", "Zr1–O6 2.042 → 2.093"], "columns": "atom | place at x = 0, in Å from the defect's middle | move to x = 1, in Å | moments at x = 0 and 1, in μB | Bader charges likewise", "nearest_atoms": ["F1 | 0.00 0.00 0.00 | 0.02 0.04 -0.01 | 0.00 0.01 | -0.81 -0.82", "Zr1 | -1.78 1.20 -0.28 | -0.03 0.06 0.04 | 0.00 0.35 | 2.74 2.49", "Zr2 | 1.33 -1.59 -0.75 | -0.01 0.01 0.01 | 0.00 0.00 | 2.75 2.75", "Zr3 | 0.84 0.74 2.01 | -0.01 0.00 -0.01 | 0.00 0.01 | 2.74 2.73", "O1 | 2.27 -0.44 0.93 | 0.01 0.00 0.00 | 0.00 0.00 | -1.39 -1.39", "O2 | -0.89 1.79 1.59 | -0.01 0.00 0.01 | 0.00 0.01 | -1.34 -1.35", "O3 | 0.48 -0.78 -2.55 | 0.00 -0.01 -0.01 | 0.00 0.00 | -1.34 -1.34", "O4 | -0.36 -0.79 2.64 | 0.00 0.00 -0.01 | 0.00 0.00 | -1.34 -1.34", "O5 | -0.45 -2.57 -0.98 | -0.01 0.01 0.01 | 0.00 0.00 | -1.34 -1.34", "O6 | -0.47 2.58 -1.01 | 0.05 0.02 -0.05 | 0.00 0.03 | -1.34 -1.34", "O7 | -2.34 -0.33 -1.66 | -0.02 0.00 -0.02 | 0.00 0.01 | -1.39 -1.39", "Zr4 | 1.24 3.74 -0.69 | -0.01 0.00 -0.02 | 0.00 0.03 | 2.74 2.71", "O8 | -3.25 2.28 0.71 | -0.15 -0.04 0.09 | 0.00 0.05 | -1.38 -1.42", "Zr5 | -2.08 3.31 2.37 | -0.02 0.00 -0.02 | 0.00 0.08 | 2.74 2.69", "Zr6 | -4.35 0.68 1.96 | 0.01 0.00 0.01 | 0.00 0.04 | 2.73 2.72", "Zr7 | -3.93 3.78 -0.69 | 0.06 -0.04 0.01 | 0.00 0.18 | 2.73 2.62", "O9 | -5.11 5.26 0.05 | 0.02 0.00 0.00 | 0.00 0.00 | -1.34 -1.34"]}, "curves_in_HSE06": {"columns": "x | Q in u½Å | the cell's energy in eV above its own minimum, of F_O(+1) | of F_O(0). Brackets mark a point that the curve leaves out, as one charge's electrons are changing their state there or before it, and a dash one that wasn't obtained.", "points": ["-2.19 | -3.47 | 2.598 | (2.613)", "-1.60 | -2.53 | 1.397 | (1.444)", "-1.04 | -1.65 | 0.596 | (0.669)", "-0.50 | -0.79 | 0.137 | (0.229)", "0.00 | 0.00 | 0.000 | (0.095)", "0.25 | 0.40 | 0.035 | (0.098)", "0.50 | 0.79 | 0.142 | 0.071", "0.75 | 1.19 | 0.321 | 0.022", "1.00 | 1.58 | 0.574 | 0.000", "1.65 | 2.61 | 1.592 | 0.204", "2.10 | 3.32 | 2.597 | 0.619", "2.61 | 4.13 | 4.074 | 1.413", "3.14 | 4.97 | 5.959 | 2.612"]}, "host_crystal": {"primitive_cell_Å": ["5.1534 0.0000 -0.0098", "0.0000 5.2249 0.0000", "-0.8617 0.0000 5.2606"], "supercell_matrix": [[-1, -2, -1], [1, -2, 1], [-2, 1, 1]], "nearest_image_Å": 12.5, "means_over_directions_in_r²SCAN": {"optical_permittivity": 4.86, "static_permittivity": 20.1, "mean_longitudinal_optical_phonon_meV": 87}, "masses_of_one_band_and_valley_in_HSE06": {"electron": {"density_of_states": 3.1, "harmonic_mean": 1.4}, "hole": {"density_of_states": 3.3, "harmonic_mean": 2.6}}}, "notes_on_the_results": {"notes_with_values_in_HSE06_unless_they_name_another_method": ["In r²SCAN a carrier spread over the cell on relaxing, so there are no values."]}, "run_times": ["HSE06 relaxation and search for lower electronic states in our DFT code, 3 runs (144 atoms): 22 to 28 s each on one H100.", "HSE06 in our DFT code: both charges' relaxations, the points of both curves, and the searches for lower electronic states (144 atoms): 172 s on one H100.", "HSE06 relaxation of the perfect supercell, and band edges in the primitive cell, in our DFT code (144 atoms): 16 s on one H200.", "HSE06 electron–phonon couplings with the band edges in our DFT code (144 atoms): 93 s on one H100.", "DD-r²SCAN in our DFT code: both charges' relaxations, the points of both curves, and the searches for lower electronic states (144 atoms): 235 s on one H100.", "DD-r²SCAN relaxation of the perfect supercell, and band edges in the primitive cell, in our DFT code (144 atoms): 15 s on one H200.", "HISS in our DFT code: both charges' relaxations, the points of both curves, and the searches for lower electronic states (144 atoms): 232 s on one H100.", "HISS relaxation of the perfect supercell, and band edges in the primitive cell, in our DFT code (144 atoms): 33 s on one H200.", "r²SCAN in our DFT code: both charges' relaxations, the points of both curves, and the searches for lower electronic states (144 atoms): 710 s on 32 vCPUs (AMD EPYC).", "r²SCAN relaxation of the perfect supercell, and band edges in the primitive cell, in our DFT code (144 atoms): 18 s on 32 vCPUs (Intel Xeon)."]}